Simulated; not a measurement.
{"formula": "LaAu6In2", "space_group": "Immm", "property": "Mössbauer parameters", "of": {"nucleus": "197Au"}, "method": {"name": "r²SCAN", "program": "dft", "known_error": "Those of linear gold(I) were 11 to 38% too small, and those of square-planar gold(III) up to 1.9 mm/s off, most of all where the measured one is near zero."}, "notes": ["Spin–orbit coupling is left out, which can move the gradients at and beside Au and In. In our tests it moved some heavy elements' by next to nothing, and Bi's in Bi₂Se₃ by over half.", "Where the asymmetry is near 1, the signs and Vzz's axis say little.", "The line was fitted to shifts from −1.47 to +2.45 mm/s, so one outside that range may be further off."], "structure": {"cell": {"a": 3.755, "b": 7.833, "c": 13.531}, "sites": [["La", "2a", 0, 0, 0], ["Au", "4h", 0, 0.175, 0.5], ["Au", "8l", 0, 0.3227, 0.3195], ["In", "4j", 0.5, 0, 0.3597]], "relaxed_in": "r²SCAN", "starting_structure": "a calculated one from the Alexandria database"}, "values": {"sites": {"Au1": {"isomer_shift_mm_per_s": null, "quadrupole_splitting_mm_per_s": 3.22, "Vzz_1e21_V_per_m2": 30.0, "asymmetry": 0.3, "Vzz_axis": "along a"}, "Au2": {"isomer_shift_mm_per_s": null, "quadrupole_splitting_mm_per_s": 2.07, "Vzz_1e21_V_per_m2": 17.0, "asymmetry": 0.97}}}, "ground_state": {"method": "r²SCAN", "program": "dft", "energy_above_hull_meV_per_atom": 109, "magnetic_order": "none"}, "notes_on_the_results": {"notes": ["The parameters are for atoms at rest. Velocities are for the γ ray of 77.3 keV. The splitting has the sign of eQVzz, for the ground level's tabulated quadrupole moment Q of +547 mb (Stone, IAEA, INDC(NDS)-0833, 2021). A site's number counts its element's sites in the structure's order.", "At Au1 the isomer shift comes out as +4.08 mm/s.", "At Au2 the isomer shift comes out as +2.70 mm/s.", "At Au2 the asymmetry is so near 1 that the quadrupole splitting and Vzz have no sign.", "By Löwdin's projections in the DFT code, Au1's d orbitals hold 9.64 electrons, and dxy + dx²−y² − (dxz + dyz)/2 − dz² is −0.02, with z along the axis of Vzz; Au2's d orbitals hold 9.71 electrons, and dxy + dx²−y² − (dxz + dyz)/2 − dz² is +0.05, with z along the axis of Vzz. These counts move charge from anions to cations, so they compare only between sites with like neighbours, and to about 0.03 electron. A positive imbalance makes Vzz more positive, but uneven p orbitals, which aren't counted, often outweigh it.", "The isomer shift is against a source in Pt, from the density at the nucleus by a straight line that is fitted to the measured shifts of 12 sites. It misses those by nearly a fifth of their range, so the shift isn't given as a value."]}, "run_times": {"this_property": ["r²SCAN single point with electric field gradients (9 atoms, 2,160 k-points): 55 s on 16 vCPUs (Intel Xeon).", "r²SCAN single point with electric field gradients on a coarser k-mesh as a check (9 atoms, 1,080 k-points): 1.8 min on 4 vCPUs (Intel Xeon).", "r²SCAN single point (9 atoms, 540 k-points): 69 s on 4 vCPUs (Intel Xeon).", "Together these used 26 vCPU-minutes."]}}